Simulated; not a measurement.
{"formula": "DyCuGe", "space_group": "P6_3mc", "property": "relaxed structure and ground state", "method": {"name": "BLYP", "program": "our DFT code", "in_general": "The crystal is relaxed with density functional theory in our DFT code, a plane-wave PAW code, using BLYP, a GGA functional, with spin. DFT starts from a learned potential's guess (PET-MAD or PET-OMat) where that lies near the starting structure, and from the starting structure too where the guess goes far. A few collinear magnetic orders are tried wherever a moment survives, and the relaxation keeps the starting symmetry unless such an order lowers it. All this is at 0 K, for perfectly ordered crystals, without zero-point energy, spin–orbit coupling, a Hubbard U or long-range dispersion forces.", "caveats": ["Holding 4f in the core can leave false steps in formation energy against La and Lu, which keep it in the valence. We haven't measured them in BLYP. A frozen 4f shell overstates the lanthanides' contraction. In our r²SCAN tests against measured cells, insulators' volumes were typically 2% too large with Pr or Nd and 1 to 2% too small with Dy to Tm, against 0.5% too large with Y, La or Lu.", "Our PAW files hold the 4f electrons of Dy in the core, as those of a trivalent ion, so its 4f moments and levels are left out unless a method treats that shell by name."]}, "notes": ["Dy is calculated as trivalent, with its 4f electrons held in the core, so their moment and levels are left out. Its PAW file is pslibrary's, regenerated by Quantum ESPRESSO 7.5's atomic code with an added f projector that was set by agreement with VASP.", "Holding 4f in the core can leave false steps in formation energy against La and Lu, which keep it in the valence. We haven't measured them in BLYP. A frozen 4f shell overstates the lanthanides' contraction. In our r²SCAN tests against measured cells, insulators' volumes were typically 2% too large with Pr or Nd and 1 to 2% too small with Dy to Tm, against 0.5% too large with Y, La or Lu."], "structure": {"cell": {"a": 4.302, "c": 7.527}, "sites": [["Dy", "2a", 0, 0, 0], ["Cu", "2b", "1/3", "2/3", 0.2237], ["Ge", "2b", "1/3", "2/3", 0.7721]], "relaxed_in": "BLYP", "starting_structure": "a calculated one from the Materials Project", "before_relaxation": {"space_group": "P6_3mc", "cell": {"a": 4.232, "c": 7.203}, "sites": [["Dy", "2a", 0, 0, 0], ["Cu", "2b", "1/3", "2/3", 0.2139], ["Ge", "2b", "1/3", "2/3", 0.7758]]}}, "values": {"volume_Å3_per_atom": 20.11, "density_g_per_cm3": 8.22, "formation_energy_eV_per_atom": -0.637, "band_gap_eV": 0.0, "magnetic_order_without_4f_moments": "none"}, "notes_on_the_results": {"notes": ["Relaxed DyCuGe: space group P6_3mc, 6 atoms in the primitive cell, 20.11 Å³ per atom, 8.22 g/cm³", "Neighbours: Dy has 6 Cu (3 at 3.00 and 3 at 3.24 Å) and 6 Ge (3 at 3.02 and 3 at 3.22 Å). Cu has 3 Ge at 2.51 Å and 6 Dy (3 at 3.00 and 3 at 3.24 Å). Ge has 3 Cu at 2.51 Å and 6 Dy (3 at 3.02 and 3 at 3.22 Å). The shortest Dy–Dy distance is 3.76 Å.", "Formation energy: −0.637 eV per atom, from hcp Dy (space group P6_3/mmc), fcc Cu (space group Fm-3m) and Ge (space group Fd-3m).", "Magnetism: no moments. No lower state came from starting with parallel spins. Dy's 4f moment is left out, since its 4f electrons are held in the core.", "Band gap (BLYP): none, so it is a metal. Its electrons could fill whole bands, but these overlap the next by at least 1.00 eV. The density of states at the Fermi level, averaged over about 0.1 eV, is 0.17 per eV per atom."]}, "run_times": {"this_calculation": ["The learned potential PET-OMat, first guess at the structure, which DFT may not use (6 atoms): 9 s on 4 vCPUs (Intel Xeon).", "Our DFT code, BLYP single point, 5 runs (6 atoms): from 9 s (320 k-points, light settings) to 29 s (320 k-points, spin-polarised, light settings) on 4 vCPUs (Intel Xeon), summing to 90 s.", "Our DFT code, BLYP relaxation (6 atoms, 405 k-points, 10 steps): 1.8 min on 4 vCPUs (Intel Xeon).", "Our DFT code, BLYP single point with band energies (6 atoms, 486 k-points, bands at 155 k-points): 34 s on 4 vCPUs (Intel Xeon).", "Together these used 16 vCPU-minutes."]}}